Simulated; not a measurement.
{"material": "amorphous Si₉₁B₉ oxynitride with 24% N", "nominal_atomic_percent": {"B": 3.28, "N": 15.26, "O": 48.32, "Si": 33.14}, "how_its_cells_were_made": "The learned potential PET-MAD-S 1.6 cooled 6 melts of about 101 atoms (starting temperature 4300 to 4500 K) at 120 K/ps, with its pressure corrected to DFT's, to 45% of their starting temperature, and then to 300 K in a few ps. VASP, in r²SCAN+rVV10 without spin, then relaxed each glass's atoms and volume at 0 K. Springs kept the hot anions from pairing. So fast a quench leaves more disorder than a real glass has, and the composition may really crystallise or unmix.", "cell": "Number 5 of 6. One cell's values scatter about the glass's.", "atoms_in_the_cell": {"B": 3, "N": 15, "O": 48, "Si": 33}, "structure": {"method": "A learned potential's quench, last relaxed in r²SCAN+rVV10 by our DFT code.", "cubic_cell_side_angstrom": 11.138, "positions_angstrom": {"B": [[7.21, 10.85, 10.07], [10.76, 8.03, 5.85], [6.3, 4.24, 10.89]], "N": [[1.0, 3.31, 0.36], [0.85, 2.92, 3.36], [2.24, 7.43, 9.85], [6.17, 0.28, 9.2], [7.43, 4.95, 10.27], [11.07, 4.53, 5.72], [5.62, 8.87, 7.72], [2.93, 0.97, 2.86], [9.85, 1.76, 1.39], [9.54, 2.17, 6.47], [4.91, 7.06, 5.49], [4.11, 6.37, 8.27], [7.79, 0.79, 10.85], [4.23, 9.15, 9.73], [10.05, 3.93, 10.34]], "O": [[3.36, 10.87, 5.25], [2.92, 7.28, 3.53], [7.9, 2.66, 9.0], [5.48, 7.54, 2.9], [1.88, 4.87, 9.7], [5.39, 0.85, 4.08], [3.55, 3.16, 1.92], [9.85, 1.14, 3.97], [10.45, 7.43, 7.05], [10.73, 8.39, 9.52], [3.3, 3.15, 4.5], [8.88, 9.33, 7.7], [7.5, 2.15, 4.68], [9.97, 9.01, 5.33], [4.53, 5.22, 3.28], [4.9, 4.42, 6.34], [2.72, 1.1, 0.19], [8.11, 7.48, 0.45], [2.35, 5.6, 5.27], [2.4, 2.27, 9.12], [6.05, 3.12, 2.8], [7.53, 9.54, 10.2], [9.75, 3.8, 3.35], [6.37, 9.33, 1.35], [8.29, 11.03, 5.68], [3.85, 8.3, 1.01], [7.54, 0.89, 2.45], [4.33, 9.81, 3.05], [0.2, 1.33, 10.27], [0.26, 3.29, 7.95], [1.44, 9.01, 0.23], [4.27, 1.89, 6.57], [1.77, 1.18, 6.81], [1.45, 6.07, 7.62], [2.43, 3.7, 6.88], [9.19, 4.58, 7.87], [7.39, 8.6, 5.59], [5.56, 4.78, 0.81], [5.2, 0.91, 1.19], [8.87, 10.09, 1.26], [3.75, 10.93, 7.89], [8.6, 7.02, 9.04], [0.75, 7.69, 5.14], [6.49, 6.5, 7.21], [5.89, 2.98, 10.5], [0.63, 5.73, 3.37], [6.05, 7.18, 10.01], [0.17, 6.3, 11.09]], "Si": [[10.59, 2.51, 0.03], [2.48, 2.56, 3.24], [6.82, 1.8, 9.85], [7.77, 9.06, 0.62], [5.01, 10.25, 8.63], [8.82, 1.39, 5.27], [8.63, 9.55, 6.09], [1.38, 5.03, 6.43], [0.01, 4.35, 3.99], [3.76, 1.36, 1.38], [4.97, 4.12, 2.19], [4.03, 0.04, 3.79], [8.54, 0.59, 1.23], [5.0, 7.79, 8.95], [1.59, 2.46, 7.76], [0.71, 7.77, 10.51], [6.59, 1.72, 3.43], [10.09, 3.59, 6.91], [2.5, 6.14, 8.86], [10.35, 2.28, 2.96], [9.64, 8.04, 8.35], [4.46, 6.76, 3.86], [7.57, 6.67, 10.25], [3.0, 8.63, 10.81], [6.17, 7.95, 6.39], [0.5, 4.73, 10.63], [5.02, 8.79, 2.01], [8.64, 4.07, 9.33], [1.62, 6.68, 4.26], [4.99, 5.95, 6.83], [1.67, 2.02, 10.55], [3.84, 3.3, 5.98], [3.29, 0.57, 6.6]]}}, "density": {"method": "The volume that VASP's r²SCAN+rVV10 gave after the learned potential's quench.", "known_error": "It was 4% from the measured density (root mean square) in 45 oxide glasses and dense films.", "g_per_cm3": 2.33}, "thermal_conductivity": {"method": "Calculated by the harmonic theory of Allen and Feldman, in r²SCAN+rVV10 without spin, by our plane-wave PAW DFT code. That relaxed the cell's atoms again at its volume, to 0.003 eV/Å, and found its force constants by perturbation theory, at 500 eV and Γ. They were interpolated to 4×4×4 wavevectors, with the long-ranged forces of the Born charges. A mode's diffusivity sums its couplings to the others by the heat flux, and we gave that sum's delta function a Gaussian's standard deviation of 1.7 meV, which is four spacings of the lower half of the modes. The modes have Bose–Einstein statistics, and the structure is frozen at every temperature. Anharmonicity, the long free paths of sound waves, any electrons' heat and a film's interfaces are left out.", "known_error": "It usually reads low, and it failed its check on films. For about 55 bulk oxide glasses at room temperature, it gave a median 0.8 of the measured value, and 0.65 to 1.1 for eight in ten. About a quarter of those were measured as diffusivities, which we multiplied by our own heat capacities. For 19 oxide and nitride films the median was 0.8 too, but that range was 0.5 to 1.6, and it predicted the changes between one laboratory's films no better than assuming none. In–Zn and In–Ga–Zn oxides read 0.45 to 0.75, and no oxide of Hf or Zr could be checked. Other temperatures are nearly unchecked, and the cold values can be much lower still, as Si₃N₄'s was at 100 K.", "at_300_k_w_per_m_k": 0.839, "along_x_y_and_z_at_300_k_w_per_m_k": [0.849, 0.863, 0.805], "by_temperature_w_per_m_k": {"100 K": 0.373, "150 K": 0.547, "200 K": 0.673, "250 K": 0.767, "300 K": 0.839, "400 K": 0.939, "500 K": 1.0, "600 K": 1.04}}, "dielectric_response": {"method": "Perturbation theory in r²SCAN+rVV10 by our DFT code, on a shifted 2×2×2 mesh, with the ions' part from the harmonic modes at Γ. One soft mode can dominate that part in a cell.", "known_error": "These weren't themselves checked against measurements. In 356 oxide cells both constants were a median 2% above those of a method in VASP, whose static constant erred by about 25% against measured oxides. That one was 1.6 to 1.8 times too high for five of nine films with much La or Zr, and only 0.4 to 0.6 of the four highest measured constants, those of Nb₂O₅, SrTa₂O₆, LaLuO₃ and a bismuth borate.", "electronic_dielectric_constant": 2.47, "static_dielectric_constant": 4.55, "mean_born_charges_e": {"B": 2.06, "N": -1.98, "O": -1.65, "Si": 3.11}}, "run_times": ["r²SCAN+rVV10 relaxation, perturbation theory with a field and Allen–Feldman sums in our DFT code (99 atoms): 440 s on 16 vCPUs (AMD EPYC)."]}